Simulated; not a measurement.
{"formula": "Sr2PdGa4Ge3", "space_group": "P-4m2", "property": "relaxed structure and formation energy", "method": {"name": "r²SCAN", "program": "dft", "known_error": "On alloys and other crystals with few anions or none in our tests, it missed measured formation enthalpies by 0.05 eV per atom and volumes by 1.5% on average. Its competing phases and elements may have used any of our builds. Put on one zero, their energies agreed within 0.13 meV per atom in nine of ten, but about one magnetic run in fifty ended in another state."}, "notes": ["A learned potential took the relaxation's first steps, and DFT finished it. No distortion of lower symmetry was looked for, except any that an order of spins or orbitals brings, so the crystal may be unstable against one.", "The hull is built from a list of measured and predicted phases of these elements, in the same method. Most of those were relaxed by a learned potential and then loosely by DFT, which in a few left the potential's cell as it was.", "In our tests the cohesive energies of 22 transition metals missed by 0.4 eV per atom on average, and a compound carries its elements' errors in proportion.", "The states at the Fermi level are averaged over about 0.1 eV.", "A label such as Ga1 counts that element's sites, in the structure's order.", "Our list of phases has no other structure of this formula, so none was compared."], "structure": {"cell": {"a": 4.516, "c": 10.371}, "sites": [["Sr", "2g", 0, 0.5, 0.2435], ["Pd", "1a", 0, 0, 0], ["Ga", "1c", 0.5, 0.5, 0.5], ["Ga", "1d", 0, 0, 0.5], ["Ga", "2g", 0, 0.5, 0.8782], ["Ge", "1b", 0.5, 0.5, 0], ["Ge", "2g", 0, 0.5, 0.6293]], "relaxed_in": "r²SCAN", "before_relaxation": {"source": "a calculated one from the Alexandria database", "space_group": "P-4m2", "cell": {"a": 4.582, "c": 10.446}, "sites": [["Sr", "2g", 0, 0.5, 0.2407], ["Pd", "1a", 0, 0, 0], ["Ga", "1c", 0.5, 0.5, 0.5], ["Ga", "1d", 0, 0, 0.5], ["Ga", "2g", 0, 0.5, 0.882], ["Ge", "1b", 0.5, 0.5, 0], ["Ge", "2g", 0, 0.5, 0.633]]}}, "values": {"formation_energy_eV_per_atom": -0.459, "energy_above_hull_meV_per_atom": 78, "cohesive_energy_eV_per_atom": 3.53, "band_gap_eV": 0.0, "states_at_fermi_level_per_eV_per_atom": 0.29, "unenhanced_sommerfeld_coefficient_mJ_per_K2_per_mol_of_atoms": 0.68, "density_g_per_cm3": 6.11, "volume_Å3_per_atom": 21.15, "magnetic_order": "none", "dimensions_of_bonding": 3, "is_polar": false, "nearest_neighbours_Å": {"Ga–Ge": 2.58, "Pd–Ga": 2.59, "Sr–Pd": 3.39}, "neighbours": {"Sr": "2 Pd at 3.39 Å, 6 Ge (2 at 3.39 and 4 at 3.45 Å) and 8 Ga (4 at 3.43 and 4 at 3.49 Å) [1 more Ge at 4.00 Å]", "Pd": "4 Ga at 2.59 Å, 4 Ge at 3.19 Å and 4 Sr at 3.39 Å", "Ga1 and Ga2": "4 Ge at 2.63 Å, 4 Ga at 3.19 Å and 4 Sr at 3.49 Å", "Ga3": "3 Ge (1 at 2.58 and 2 at 2.59 Å), 2 Pd at 2.59 Å and 4 Sr at 3.43 Å", "Ge1": "4 Ga at 2.59 Å, 4 Pd at 3.19 Å and 4 Sr at 3.39 Å [distorted cuboctahedron]", "Ge2": "5 Ga (1 at 2.58 and 4 at 2.63 Å) and 4 Sr at 3.45 Å [1 more Sr at 4.00 Å]"}, "lowest_mixture_of_other_formulas": [{"formula": "Sr3Ga4Ge6", "space_group": "C2/m", "share_of_atoms": 0.52, "formation_energy_eV_per_atom": -0.468, "structure_is_by_analogy": true}, {"formula": "PdGa", "space_group": "P2_13", "share_of_atoms": 0.2, "formation_energy_eV_per_atom": -0.656, "structure_is_from": "the Materials Project"}, {"formula": "SrGaGe", "space_group": "P6_3/mmc", "share_of_atoms": 0.18, "formation_energy_eV_per_atom": -0.636, "structure_is_from": "the Materials Project"}, {"formula": "SrGa4", "space_group": "I4/mmm", "share_of_atoms": 0.1, "formation_energy_eV_per_atom": -0.479, "structure_is_from": "the Materials Project"}], "energy_above_that_mixture_meV_per_atom": 78}, "notes_on_the_results": {"notes": ["The formation energy is relative to fcc Sr (ferromagnetic in r²SCAN, unlike the real metal; the moments lower that metal by about 8 meV per Sr atom), fcc Pd (ferromagnetic in r²SCAN, unlike the real metal; the moments lower that metal by about 10 meV per Pd atom), α-Ga and diamond Ge.", "No moments survive from a start with parallel spins.", "It has no gap, as the valence and conduction bands overlap, by at least 0.69 eV."]}, "run_times": {"relaxation_and_ground_state": ["The learned potential PET-MAD, first guess at the structure, which DFT may not use (10 atoms): 17 s on 4 vCPUs (AMD EPYC).", "r²SCAN single point, 4 runs (10 atoms): from 10 s (144 k-points, light settings) to 30 s (432 k-points) on 4 vCPUs (AMD EPYC), summing to 74 s.", "r²SCAN relaxation, 2 runs (10 atoms, 5 steps): 14 s (192 k-points) and 20 s (432 k-points) on 16 vCPUs (AMD EPYC).", "r²SCAN single point with band energies, 2 runs (10 atoms, 216 k-points): 15 s (bands at 121 k-points) and 29 s (bands at 338 k-points) on 16 vCPUs (AMD EPYC).", "r²SCAN single point with band energies, 2 runs (10 atoms, 216 k-points): 21 s (bands at 11 k-points) and 26 s (bands at 23 k-points) on 4 vCPUs (AMD EPYC).", "Together these used 30 vCPU-minutes."]}}